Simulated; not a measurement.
{"formula": "IrAl0.233Sc0.767", "space_group": "Pm-3m", "property": "random alloy", "of": {"alloy": "IrAl1-xScx", "x": 0.767}, "method": {"name": "r²SCAN on a special quasirandom cell of 60 atoms, at 0 K and without the entropy of mixing", "program": "The DFT code, and icet 4.0 for the arrangement", "known_error": "We have no test on such alloys, and in our tests on eight alloys of two metals, the mixing energy missed the measured or fitted one by 17 meV per atom on average, and by 48 in Cu–Au."}, "notes": ["Neither end member was found to have moments, and the cell was calculated without spin.", "The distances are means over each shared site's 8 nearest atoms.", "Our list of phases has no other structure of this formula, so none was compared."], "values": {"mixing_energy_meV_per_atom": 16.4, "interaction_parameter_eV_per_shared_site": 0.183, "formation_energy_eV_per_atom": -1.086, "density_g_per_cm3": 12.25, "volume_Å3_per_atom": 15.8, "volume_above_vegards_law_percent": 0.0, "mean_nearest_neighbour_distances_Å": {"Ir–Al": 2.7, "Ir–Sc": 2.75}}, "structure": {"cell": {"a": 3.161}, "sites": [["Ir", "1a", 0, 0, 0], [{"Al": 0.233, "Sc": 0.767}, "1b", 0.5, 0.5, 0.5]], "relaxed_in": "r²SCAN", "starting_structure": "one between the relaxed IrAl and ScIr, both begun in the structure of IrAl, which is a calculated one from the Materials Project"}, "ground_state": {"method": "r²SCAN", "program": "dft", "energy_above_hull_meV_per_atom": 24}, "notes_on_the_results": {"notes": ["Among measured and predicted phases the hull is of ScIr (Pm-3m) and ScIr2Al (Fm-3m), and lies 8 meV per atom below the end members in this structure, from which the mixing energy is taken.", "The mixing energy takes the end members on the cell's own k-points, and would be 15.9 meV per atom with them on their usual meshes. In our tests on small cells of metals, the k-points left errors of up to 4 meV per atom in the mixing energy.", "The structure is the supercell's average, in IrAl's symmetry, and the atoms lie up to 0.11 Å from its sites. A learned potential took the relaxation's first steps, and DFT finished it.", "The formation energy is relative to fcc Ir, fcc Al and hcp Sc (ferromagnetic in r²SCAN, unlike the real metal; the moments lower it by about 40 meV per atom)."]}, "run_times": {"this_property": ["r²SCAN single point, 12 runs (2 atoms): from 3 s (500 k-points, spin-polarised) to 26 s (3,000 k-points) on 4 vCPUs (AMD EPYC), summing to 86 s.", "r²SCAN single point (60 atoms, 100 k-points): 3.5 min on 16 vCPUs (AMD EPYC).", "r²SCAN relaxation, 7 runs (2 atoms): from 4 s (3,456 k-points, 5 steps) to 9 s (686 k-points, spin-polarised, 5 steps) on 4 vCPUs (AMD EPYC), summing to 44 s.", "r²SCAN relaxation (60 atoms, 48 k-points, 4 steps): 4.0 min on 16 vCPUs (AMD EPYC).", "r²SCAN single point with band energies, 5 runs (2 atoms): from 3 s (1,458 k-points, bands at 288 k-points) to 8 s (1,372 k-points, bands at 673 k-points) on 4 vCPUs (AMD EPYC), summing to 26 s.", "r²SCAN single point with density of states (2 atoms, 5,324 k-points): 5 s on 4 vCPUs (AMD EPYC).", "r²SCAN+SOC single point with density of states (2 atoms, 5,324 k-points): 5 s on 4 vCPUs (AMD EPYC).", "The learned potential PET-MAD, first guess at the structure, which DFT may not use (2 atoms): 15 s on 4 vCPUs (AMD EPYC).", "The learned potential PET-MAD, relaxations of the shaken end members, with the choice of their supercell (60 atoms): 29 s on 4 vCPUs (AMD EPYC).", "icet and the learned potential PET-MAD, search for a special quasirandom structure, and its relaxation to start DFT from (60 atoms): 37 s on 4 vCPUs (AMD EPYC).", "Together these used 2.3 vCPU-hours.", "Of these, the runs added for a random alloy's supercell (methods run: r²SCAN, a learned potential) used 2.3 vCPU-hours.", "A calculation may also rest on runs that weren't added for it.", "Its runs, timed or not, include those on its pure end members."]}}